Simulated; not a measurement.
{"formula": "B6P", "space_group": "R-3m", "property": "relaxed structure and ground state", "method": {"name": "BEEF-vdW", "program": "VASP 6.6.1", "in_general": "The crystal is relaxed with density functional theory in VASP, a plane-wave PAW code, using BEEF-vdW, a nonlocal van der Waals functional that was trained on molecules, solids and surfaces, with spin. DFT starts from a learned potential's guess (PET-MAD or PET-OMat) where that lies near the starting structure, and from the starting structure too where the guess goes far. A few collinear magnetic orders are tried wherever a moment survives, and the relaxation keeps the starting symmetry unless such an order lowers it. All this is at 0 K, for perfectly ordered crystals, without zero-point energy, spin–orbit coupling or a Hubbard U. VASP gives the energies, forces and stresses, and our own optimiser moves the atoms and the cell, with the stress corrected for the finite cutoff."}, "values": {"volume_Å3_per_atom": 8.78, "density_g_per_cm3": 2.59, "formation_energy_eV_per_atom": -0.302, "band_gap_eV": 2.51, "least_direct_gap_eV": 2.59, "magnetic_order": "none"}, "structure": {"cell": {"a": 5.993, "c": 11.858}, "sites": [["B", "18h", 0.1047, 0.8953, 0.3825], ["B", "18h", 0.1556, 0.8444, 0.5285], ["P", "6c", 0, 0, 0.0949]], "relaxed_in": "BEEF-vdW", "starting_structure": "a calculated one from the Materials Project", "before_relaxation": {"space_group": "R-3m", "cell": {"a": 5.979, "c": 11.828}, "sites": [["B", "18h", 0.1046, 0.8954, 0.3826], ["B", "18h", 0.1556, 0.8444, 0.5285], ["P", "6c", 0, 0, 0.0947]]}}, "notes_on_the_results": {"notes": ["Relaxed B₆P: space group R-3m, 14 atoms in the primitive cell, 8.78 Å³ per atom, 2.59 g/cm³", "Neighbours: B1 has 6 B at 1.74 to 1.88 Å. B2 has 5 B (2 at 1.75, 2 at 1.77 and 1 at 1.81 Å) and 1 P at 1.91 Å. P has 3 B at 1.91 Å and 1 P at 2.25 Å.", "Formation energy: −0.302 eV per atom, from α-rhombohedral B (space group R-3m) and black P (space group Cmce; measured enthalpies usually start from red P or else from white P, which lies higher).", "Magnetism: no moments survive from a start with parallel spins.", "Band gap (BEEF-vdW): 2.51 eV, indirect, from the zone-boundary point k = (0, 0, 1.5) to the zone-boundary point k = (0.5, 0, 0.5). The least direct gap is 2.59 eV, at the zone-boundary point k = (0.5, 0, 0.5). Here k is in the reciprocal axes of the conventional cell."]}, "run_times": {"this_calculation": ["VASP, BEEF-vdW single point, 2 runs (14 atoms): 21 s (50 k-points, spin-polarised, light settings) and 36 s (175 k-points) on 16 vCPUs.", "The learned potential PET-OMat, finite-difference Hessian to precondition DFT's relaxation (14 atoms): 13 s on 4 vCPUs (AMD EPYC).", "VASP, BEEF-vdW relaxation (14 atoms, 50 k-points, 4 steps): 48 s on 16 vCPUs (Intel Xeon).", "VASP, BEEF-vdW single point with band energies (14 atoms, 80 k-points, bands at 106 k-points): 55 s on 16 vCPUs (AMD EPYC).", "Together these used 44 vCPU-minutes."]}}